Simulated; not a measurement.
{"formula": "BaPt3Ga4", "space_group": "P4/mmm", "property": "electric field gradients and quadrupole couplings", "method": {"name": "r²SCAN", "program": "dft", "known_error": "These runs use's own PAW data, which differ from the ground state's."}, "notes": ["The gradients are for atoms at rest. Vzz is the tensor's principal value of largest size. A coupling is the size of eQVzz/h, for the isotope's tabulated quadrupole moment Q (Stone, IAEA, INDC(NDS)-0833, 2021). A site's number counts its element's sites in the structure's order.", "Spin–orbit coupling is left out, which can move the gradients at and beside Pt. In our tests it moved some heavy elements' by next to nothing, and Bi's in Bi₂Se₃ by over half."], "caution": "Some of these results are doubtful; see the notes after them.", "values": {"sites": {"Ba": {"Vzz_1e21_V_per_m2": 5.4, "asymmetry": 0.0, "isotope": "137Ba", "quadrupole_coupling_size_MHz": 30.8, "highest_NQR_line_MHz": 15.4}, "Pt1": {"Vzz_1e21_V_per_m2": 10.2, "asymmetry": 0.0, "Vzz_axis": "along c"}, "Pt2": {"Vzz_1e21_V_per_m2": 0.6, "asymmetry": 0.0, "Vzz_axis": "along c"}, "Ga": {"Vzz_1e21_V_per_m2": -2.32, "asymmetry": 0.44, "isotope": "69Ga", "quadrupole_coupling_size_MHz": 9.6, "highest_NQR_line_MHz": 4.95}}}, "structure": {"cell": {"a": 4.369, "c": 8.332}, "sites": [["Ba", "1a", 0, 0, 0], ["Pt", "1b", 0, 0, 0.5], ["Pt", "2h", 0.5, 0.5, 0.1769], ["Ga", "4i", 0, 0.5, 0.3326]], "relaxed_in": "r²SCAN", "starting_structure": "a calculated one from the Alexandria database"}, "ground_state": {"method": "r²SCAN", "program": "dft", "energy_above_hull_meV_per_atom": 47, "magnetic_order": "none"}, "notes_on_the_results": {"notes": ["At Pt1, a coarser mesh of k-points changes the gradient by 8%.", "At Pt2, a coarser mesh of k-points changes the gradient by 22%.", "By Löwdin's projections in the DFT code, Pt1's d orbitals hold 8.98 electrons, and dxy + dx²−y² − (dxz + dyz)/2 − dz² is −0.08, with z along the axis of Vzz; Pt2's d orbitals hold 9.08 electrons, and dxy + dx²−y² − (dxz + dyz)/2 − dz² is −0.10, with z along the axis of Vzz. These counts move charge from anions to cations, so they compare only between sites with like neighbours, and to about 0.03 electron. A positive imbalance makes Vzz more positive, but uneven p orbitals, which aren't counted, often outweigh it.", "The gradient at Pt1 and Pt2 is what is left of large parts that cancel.", "At Ba and Ga, a coarser mesh of k-points may change the gradient by up to a quarter, or by 0.04 × 10²¹ V/m² where it is small.", "We haven't compared a gradient at Pt1 and Pt2 with measurement, so the known error doesn't cover it."]}, "run_times": {"this_property": ["r²SCAN single point with electric field gradients (8 atoms, 2,366 k-points): 64 s on 4 vCPUs (Intel Xeon).", "r²SCAN single point with electric field gradients on a coarser k-mesh as a check (8 atoms, 1,152 k-points): 43 s on 4 vCPUs (Intel Xeon).", "r²SCAN single point (8 atoms, 512 k-points): 18 s on 4 vCPUs (AMD EPYC).", "Together these used 8.3 vCPU-minutes."]}}